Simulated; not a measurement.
{"formula": "NaCaAsO4", "space_group": "Pnma", "property": "surface energy and band edges", "of": {"face": "(0 1 0)", "termination": "half a plane of Na, with O at 0.33 Å beneath it as cut"}, "method": {"name": "r²SCAN on a slab, with HSE06 for the band edges that are marked so", "program": "dft", "known_error": "In our tests on ten faces, ionisation energies were on average 0.4 eV off in HSE06 and 0.8 in r²SCAN, and up to 1.1 and 1.7 too low (MgO), and seven faces' affinities 0.3 and 0.4 eV off on average, and up to 0.9 and 1.2; the surface energy is untested."}, "notes": ["The band edges are the crystal's own, and leave out the face's states in the gap.", "The cut leaves half of one plane on each side, and a face that ends in a whole plane can have very different values.", "The cut breaks 10.0 Na–O (2.37 to 2.48 Å) and 6.7 Ca–O (2.33 Å) bonds per nm², for the two new faces together.", "The slab is bare and stoichiometric. A learned potential (PET-OMat) chose its cut and starting positions, from which r²SCAN relaxed it, with its middle held. A reconstruction may have been missed.", "The remaining notes are on the crystal's structure and ground state.", "The gap in r²SCAN is typically 20 to 30% too narrow, by our tests."], "caution": "The crystal's structure or ground state is in some doubt; see the notes after the results.", "values": {"surface_energy_J_per_m2": 0.73, "ionisation_energy_eV": 6.42, "electron_affinity_eV": 1.9, "ionisation_energy_hse06_eV": 7.27, "electron_affinity_hse06_eV": 1.56, "gap_at_face_eV": 3.91, "filled_surface_states_above_valence_top_eV": 0.61, "tensile_surface_stress_averaged_over_directions_N_per_m": 0.2, "outer_atoms_move_out_from_slab_middle_A": {"Na": 0.03}}, "structure": {"cell": {"a": 11.475, "b": 6.64, "c": 5.22}, "sites": [["Na", "4a", 0, 0, 0], ["Ca", "4c", 0.2198, 0.25, 0.4934], ["As", "4c", 0.4028, 0.25, 0.9307], ["O", "4c", 0.0399, 0.25, 0.6868], ["O", "4c", 0.397, 0.25, 0.2522], ["O", "8d", 0.1673, 0.5503, 0.2943]], "relaxed_in": "r²SCAN", "starting_structure": "a measured one from the Crystallography Open Database", "slab": {"atoms": 84, "thickness_A": 19.9, "surface_cell": {"a": 5.22, "b": 11.47, "gamma": 90.0}}}, "ground_state": {"method": "r²SCAN", "program": "dft", "energy_above_hull_meV_per_atom": 0, "magnetic_order": "none"}, "notes_on_the_results": {"notes": ["The remaining notes are on the crystal's structure and ground state.", "Learned potentials relaxed some other structures of this formula and put them higher, and DFT didn't calculate them, so one may still be lower."]}, "run_times": {"this_property": ["The learned potential PET-OMat, first guess at the structure, which DFT may not use (28 atoms): 8 s on 4 vCPUs (Intel Xeon).", "The learned potential PET-OMat, screening and relaxations of candidate slabs, 3 runs (at most 128 atoms): from 1.7 min (1 face) to 14 min (13 faces) on 16 vCPUs, summing to 20 min.", "r²SCAN relaxation in a fixed cell, 7 runs (cell with vacuum): from 18 s (28 atoms, 12 k-points, 6 steps) to 90 s (84 atoms, 8 k-points, 7 steps) on 16 vCPUs, summing to 5.7 min.", "r²SCAN single point, 8 runs (cell with vacuum): from 16 s (56 atoms, 6 k-points) to 64 s (56 atoms, 8 k-points) on 16 vCPUs, summing to 5.5 min.", "r²SCAN single point, 6 runs: from 18 s (28 atoms, 32 k-points) to 47 s (28 atoms, 6 k-points, cell with vacuum) on 4 vCPUs, summing to 2.6 min.", "r²SCAN single point with band energies, 3 runs (cell with vacuum): from 46 s (56 atoms, 16 k-points, bands at 22 k-points) to 3.1 min (84 atoms, 8 k-points, bands at 18 k-points) on 16 vCPUs, summing to 5.8 min.", "r²SCAN single point with band energies, 2 runs (28 atoms, bands at 1 k-point): 9 s (18 k-points) and 10 s (16 k-points) on 4 vCPUs (AMD EPYC).", "HSE06 single point with band energies (28 atoms, 18 k-points, bands at 2 k-points): 28 s on 16 vCPUs (AMD EPYC).", "HSE06 single point, 3 runs (cell with vacuum): from 42 s (28 atoms, 6 k-points) to 84 s (56 atoms, 6 k-points) on 16 vCPUs, summing to 3.3 min.", "Together these used 11 vCPU-hours.", "These runs were for 4 cuts of its faces together."]}}